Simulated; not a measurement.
{"formula": "WN2", "space_group": "Fd-3m", "property": "point defect", "of": {"defect": "W vacancy"}, "method": {"name": "r²SCAN supercell at one k-point, searched from several starting structures in PBEsol, corrected for its size, and set against HSE06's band edges", "program": "VASP 6.6.1, with our DFT code for the band edges and the permittivity, and pydefect 0.10.1 for the correction"}, "notes": ["The band edges are HSE06's, by our DFT code, 1.4 eV apart. Aligned by the mean electrostatic potential, HSE06's valence-band top lies 0.37 eV below r²SCAN's, and its conduction-band bottom 0.14 eV above r²SCAN's, whose gap is 0.87 eV with the supercell's settings. These values leave out spin–orbit coupling, which narrows the ground state's gap by 0.05 eV. Unless it is said below, a deep level stays put while those edges move, so its depth changes by that edge's shift.", "Each charge's spin was chosen at a k-point that splits degenerate levels, and in PBEsol unless another came close there, so a higher one may be the true one. Only the nearest neighbours are listed, so longer bonds may be left out."], "caution": "Some of these results are doubtful; see the notes after them.", "values": {"stable_charges": null, "transition_levels": null, "formation_energy_with_fermi_level_at_valence_band_top_eV": null, "formation_energy_with_fermi_level_in_mid_gap_eV": null}, "structure": {"origin_choice": 2, "cell": {"a": 8.504}, "sites": [["W", "8a", 0.125, 0.125, 0.125], ["N", "16c", 0, 0, 0]], "relaxed_in": "r²SCAN", "starting_structure": "a calculated one from the Materials Project"}, "ground_state": {"method": "r²SCAN", "program": "our DFT code", "energy_above_hull_meV_per_atom": 166, "magnetic_order": "none"}, "notes_on_the_results": {"notes": ["Charges from +4 to −6 were calculated, in a supercell of 48 atoms whose images lie 12.0 Å apart. There, at one mean-value k-point, away from Γ, VASP relaxed 76 defect structures with PBEsol, and then, with r²SCAN, the best at each charge that the defect held. A relaxation stops, often at its first step in the second functional, once it is predicted to gain under 4 meV more in the first or 8 meV in the second, and that gain is counted. One that runs out of steps may have up to 50 meV left. The size correction (after Kumagai and Oba) uses a static permittivity of 24.", "The defect's levels aren't settled, since at a charge of +1 and −6 the whole cell rearranged. Started from the same rearrangement, the perfect supercell gains nothing that matters in PBEsol, so the rearrangement is the defect's own, and reaches too far for this cell.", "The study goes on without counting those runs of the defect, so none of the numbers below is settled. That leaves no calculated state at a charge of +1 and −6, though one there may be stable. It may lie far lower, so any formation energy below may be far too high, and any charge beyond those that were calculated is a guess. As the Fermi level rises through the gap, the defect's charge goes from +4 to +3, then +2, then +1, then 0. (+4/+3) lies 0.52 eV above the valence-band top and 0.86 eV below the conduction-band bottom. (+3/+2) lies 0.96 eV above the valence-band top and 0.42 eV below the conduction-band bottom. (+2/+1) isn't settled: at a charge of +1, a state that holds its electron may be missing. (+1/0) isn't settled: at a charge of +1, a state that holds its electron may be missing. It isn't known whether the defect can turn negative.", "At a charge of +2, with two unpaired electrons and 76% of the atoms' spin on four W and four N, one N atom nearby moves 1.3 Å, and then has 1 N at 1.17 Å, while 3 other N atoms move 1.2 Å, and 4 atoms have between them formed 2 N–N bonds of 1.17 Å. At a charge of +3, with three unpaired electrons, one N atom nearby moves 1.3 Å, and then has 1 N at 1.16 Å, while 3 other N atoms move 1.2 Å, and 4 atoms have between them formed 2 N–N bonds of 1.16 Å. At a charge of +4, with two unpaired electrons, one N atom nearby moves 1.3 Å, and then has 1 N at 1.15 Å, while 3 other N atoms move 1.2 to 1.3 Å, and 4 atoms have between them formed 2 N–N bonds of 1.15 Å.", "Formation energy, not settled: 5.09 eV with the Fermi level in mid-gap (2.51 eV at the valence-band top and 6.71 eV or less at the conduction-band bottom), with a chemical potential, counted from the element at 0 K, of −1.40 eV for W, in equilibrium with solid W₂N₃ from the Materials Project. By these energies the crystal can't form from N₂ at 1000 K and 1 bar (−1.03 eV for N), so, of the growths that its competing phases allow, the one that needs the least of that gas is taken, whether or not it is the best. These energies put the crystal 163 meV per atom above its competing phases of other formulas, so it is taken as level with them, which narrows the chemical potentials' range or fixes them.", "At a charge of +4 the defect can capture an electron from the conduction-band bottom, which frees 0.86 eV. Its luminescence isn't settled, since its levels aren't, so these numbers are only for information. The atoms then move, by 2.1 amu^½ Å in mass-weighted distance, and give 0.24 eV to phonons, so the emission peaks at 0.62 eV. Of that relaxation, 0.13 eV is the correction for the cell's size, mostly for the ions' polarisation beyond it. The motion and its forces are only those within the cell. By the forces that set off that motion, the phonons' mean energy is 101 meV, and so the Huang–Rhys factor is 2.4. That makes the band 0.37 eV wide at half its height in the cold, and 0.38 eV at 300 K. The two states' parabolas cross 0.39 eV up, which is the classical barrier to capture without light. Any error in HSE06's gap passes into these energies.", "At a charge of +1, 0, −2, −4 and −6 at least one starting structure didn't settle, or rearranged the whole cell, and is left out. At a charge of −4 or above, the vacancy's holes can bond the anions around it in many ways. So further starting structures brought those anions together, or moved one towards the empty site. The most promising new structures, if any, were also relaxed in r²SCAN, and count where it finds them clearly lower. A still lower one isn't ruled out. The spin isn't settled, since with no unpaired electrons the charge of +4 lies only about 0.04 eV higher than with two; and with four unpaired electrons the charge of +2 lies only about 0.12 eV higher than with two.", "These further numbers aren't settled. States at a charge of +1 and −6 aren't counted, since the whole cell rearranged. If they are counted, then by r²SCAN's own states, at +4, +3, +2, +1, 0, −1, −2, −3, −4 and −6, (+2/+1) lies 0.20 eV below the conduction-band bottom, (+1/0) lies 0.72 eV inside the conduction band and the uncounted state at a charge of −6 misses being stable by 5.17 eV.", "The remaining notes are on the crystal's structure and ground state.", "The crystal's relaxation moved far from the starting structure.", "The crystal's relaxation began in space group I-42d with 6 atoms in the primitive cell, and ended within 0.03 Å of the higher symmetry of space group Fd-3m.", "Another structure of this formula, one from the Materials Project in space group P6_3/mmc, lies 59 meV per atom below the crystal.", "At its size, the gap in r²SCAN is typically 20 to 40% too narrow, by our tests, and can be under half the real one."], "on_the_method": {"known_error": "This sort of defect wasn't checked systematically, but donors' levels deeper than 0.1 eV were 0.4 eV from measured ones on average, and anion vacancies' 0.6 eV; formation energies were 0.5 eV off for Schottky and Frenkel pairs, nearly all in halides, and a like calculation of neutral oxygen vacancies was 0.8 eV off."}}, "run_times": {"this_property": ["Our DFT code, r²SCAN single point (6 atoms, 6×6×6 k-mesh): 8 s on 4 vCPUs (AMD EPYC).", "Our DFT code, HSE06 single point with band energies (6 atoms, 5×5×5 k-mesh, bands at 1 k-point): 33 s on 16 vCPUs (AMD EPYC).", "Our DFT code, HSE06 single point (6 atoms, 5×5×5 k-mesh): 28 s on 16 vCPUs (AMD EPYC).", "Our DFT code, r²SCAN single point with band energies (6 atoms, 5×5×5 k-mesh, bands at 4 k-points): 5 s on 4 vCPUs (AMD EPYC).", "Our DFT code, r²SCAN DFPT Γ-point phonons, permittivity and Born charges with their ground state (6 atoms, 5×5×5 k-mesh, 8×8×8 k-mesh for the density and further k-points of its own for the field's response): 36 s on 16 vCPUs (AMD EPYC).", "pydefect, finite-size charge corrections, 86 runs: 2 to 4 s each on 4 vCPUs, summing to 3.4 min.", "Its runs, timed or not, include those on the perfect crystal, and any on an element, but not those behind its hull of competing phases."]}}